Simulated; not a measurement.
{"formula": "SnIr2S5", "space_group": "P2/m", "property": "electronic permittivity and Born charges", "method": {"name": "HSE06 perturbation theory, with the ions held, on the structure from r²SCAN+rVV10", "program": "dft", "known_error": "In our tests of HSE06 on 19 crystals without moments, the electronic permittivity was typically 2% from the measured one, and at worst 35% too low."}, "notes": ["The indices and the reflectance, at normal incidence, hold well below the gap and above the vibrations, and the polarisability is by Clausius and Mossotti's relation. A single permittivity is a mean over directions, and the single index and the reflectance follow from the mean electronic permittivity. The principal indices are listed lowest first, and the birefringence is their spread.", "Tensors have x along a and y in the plane of a and b, and a Born tensor is that of the atom at its site's listed position, with a row for each direction of the field. An element's sites are numbered in the structure's order.", "The structure's stability wasn't tested in HSE06.", "The values leave out spin–orbit coupling.", "The remaining notes are on the crystal's structure and ground state.", "The gap in r²SCAN+rVV10 is typically 20 to 30% too narrow, by our tests."], "caution": "Some of these results are doubtful; see the notes after them.", "values": {"electronic_permittivity": 9.09, "refractive_index": 3.02, "principal_refractive_indices": [2.727, 3.146, 3.154], "birefringence": 0.427, "reflectance_below_the_gap": 0.252, "electronic_polarisability_Å3_per_formula_unit": 27.0, "electronic_permittivity_tensor": [[9.9, 0, 0], [0, 9.95, 0], [0, 0, 7.43]], "born_charges_e": [{"site": "Sn", "mean": 3.26, "tensor": [[3.01, 0, 0.22], [0, 3.67, 0], [0.38, 0, 3.08]]}, {"site": "Ir1", "mean": -2.14, "tensor": [[-2.94, 0, 0.09], [0, -1.49, 0], [-0.19, 0, -1.98]]}, {"site": "Ir2", "mean": -1.38, "tensor": [[-2.26, 0, -0.09], [0, -0.83, 0], [-0.01, 0, -1.06]]}, {"site": "S1", "mean": -0.82, "tensor": [[-0.64, 0, -0.44], [0, -1.15, 0], [-0.41, 0, -0.65]]}, {"site": "S2", "mean": 1.23, "tensor": [[2.39, 0, 0.37], [0, 1.06, 0], [0.3, 0, 0.24]]}, {"site": "S3", "mean": 1.1, "tensor": [[0.82, 0, -0.06], [0, 1.01, 0], [0.12, 0, 1.47]]}, {"site": "S4", "mean": -1.73, "tensor": [[-0.84, 0, 0.1], [0, -2.58, 0], [-0.01, 0, -1.76]]}, {"site": "S5", "mean": 0.48, "tensor": [[0.46, 0, -0.2], [0, 0.31, 0], [-0.18, 0, 0.66]]}]}, "structure": {"cell": {"a": 7.27, "b": 3.59, "c": 12.171, "beta": 102.78}, "sites": [["Sn", "2m", 0.1696, 0, 0.3439], ["Ir", "2m", 0.2499, 0, 0.1441], ["Ir", "2n", 0.2559, 0.5, 0.8526], ["S", "2m", 0.1842, 0, 0.7189], ["S", "2m", 0.3424, 0, 0.9737], ["S", "2n", 0.0427, 0.5, 0.0992], ["S", "2n", 0.245, 0.5, 0.4757], ["S", "2n", 0.4618, 0.5, 0.2154]], "relaxed_in": "r²SCAN+rVV10", "starting_structure": "a guess, made by putting other elements into another crystal's structure, and relaxing or resizing it with learned potentials"}, "ground_state": {"method": "r²SCAN+rVV10", "program": "dft", "energy_above_hull_meV_per_atom": 0, "magnetic_order": "none"}, "notes_on_the_results": {"notes": ["Those differ slightly, which adds to the error of any difference between the runs, and can by itself fail a check.", "The field's first k-mesh was too coarse, so HSE06's response is from a finer one.", "Light that passes straight through the layers has indices of 3.146 and 3.154, which differ by 0.008.", "Where the gap without exact exchange is narrow or closed, as it is here, HSE06's electronic permittivity can be far off."]}, "run_times": {"this_property": ["HSE06 single point (16 atoms, 24 k-points): 24 s on 16 vCPUs (Intel Xeon).", "HSE06 DFPT permittivity and Born charges with their ground state (16 atoms, 24 k-points): 14 min on 32 vCPUs (Intel Xeon).", "r²SCAN DFPT permittivity and Born charges with their ground state (16 atoms, 24 k-points): 2.1 min on 16 vCPUs (Intel Xeon).", "r²SCAN DFPT permittivity and Born charges with their ground state (16 atoms, 72 k-points, further k-points of its own for the field's response): 36 s on 16 vCPUs (AMD EPYC).", "HSE06 DFPT permittivity and Born charges with their ground state (16 atoms, 120 k-points, further k-points of its own for the field's response): 9.6 min on 32 vCPUs (Intel Xeon).", "Together these used 13 vCPU-hours."]}}